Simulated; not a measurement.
{"formula": "Pt3B", "space_group": "Imm2", "property": "orbital make-up of the electronic states", "method": {"name": "r²SCAN, with Löwdin's projections of the states", "program": "our DFT code", "known_error": "In our tests on 61 crystals, our DFT code and VASP agreed within 0.05 eV on a centre and 1 point on a share nine times in ten, but another choice of orbitals often changes a share by 10 to 60% of itself, and typically moves a centre by 0.1 eV, or by 0.3 for an early metal's d and 0.7 for a metal's p."}, "notes": ["Our DFT code projects the states on free atoms' orbitals, made orthogonal by Löwdin's method, and our own script averages over energy, so counts and shares are approximate.", "A shell's centre is the mean energy of the middle 80% of its filled states, over all its element's atoms, and its marks are the means around their 10% and 90% points. Its count includes its share of the bonds, so a formally empty shell has one too.", "Energies are from the Fermi level, and states are counted down to −12 eV, or −17 for B 2p. A shell may have gaps between its marks, so its centre is a mean and needn't be a level. Weight in a distant band can pull a mark far out, and the centre too.", "Densities of states are of both spins, and are converged to about 5%, except beside narrow peaks and in dips. Those at the Fermi level are averaged over about 0.1 eV, so beside a steep edge they take in its tail.", "The rest of the states lies in shells that aren't named, such as most elements' outer s, or in no orbital, as between the atoms. Most metals' empty p shells aren't projected on, so their neighbours' counts and shares take in part of that weight.", "These states are calculated without spin–orbit coupling, which would split Pt 5d."], "values": {"filled_shells": {"Pt 5d": {"electrons_per_atom": 8.9, "centre_eV": -3.64, "lower_mark_eV": -6.6, "upper_mark_eV": -1.0}, "B 2p": {"electrons_per_atom": 2.4, "centre_eV": -5.93, "lower_mark_eV": -8.3, "upper_mark_eV": -2.2}}, "states_at_the_fermi_level_per_eV_per_atom": 0.41, "mean_states_per_eV_per_atom_in_ranges_from_the_fermi_level": {"−1.5 to 0 eV": 0.84, "−0.3 to 0 eV": 0.47, "0 to 0.3 eV": 0.4, "0 to 1.5 eV": 0.34}, "shares_at_the_fermi_level_percent": {"Pt 5d": 73, "B 2p": 10, "the rest": 18}, "states_at_the_fermi_level_per_eV_per_atom_of_its_element": {"Pt 5d": 0.4, "B 2p": 0.16}}, "structure": {"cell": {"a": 2.819, "b": 7.943, "c": 4.822}, "sites": [["Pt", "2a", 0, 0, 0], ["Pt", "4d", 0, 0.1813, 0.4976], ["B", "2b", 0, 0.5, 0.1576]], "relaxed_in": "r²SCAN", "starting_structure": "a calculated one from the Alexandria database"}, "ground_state": {"method": "r²SCAN", "program": "our DFT code", "energy_above_hull_meV_per_atom": 60, "magnetic_order": "none"}, "notes_on_the_results": {"notes": ["Within 1.5 eV of the Fermi level the density of states, per eV and atom and averaged over about 0.1 eV, is highest (1.33) at the lower end of that range. Within 1.5 eV of the Fermi level it is lowest (0.27) at the upper end of that range.", "The remaining notes are on the crystal's structure and ground state.", "The crystal lies 60 meV per atom above another structure of this formula, one built by analogy with a form of Be₃B, in space group P222_1."]}, "run_times": {"this_property": ["Our DFT code, r²SCAN single point with density of states (4 atoms, 13×13×13 k-mesh, 25×25×25 k-mesh for the density of states): 31 s on 16 vCPUs (AMD EPYC)."]}}